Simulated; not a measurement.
{"material": "amorphous Al₀.₅Si₀.₅O₁.₀₇N₀.₄₆ on 4H-SiC", "family": "amorphous insulators on GaN and silicon carbide", "design": {"channel": "4H-SiC", "host": "Al", "guest": "Si", "share": 0.5, "nitrogen": 0.3}, "what": "one periodic stack of amorphous Al₀.₅Si₀.₅O₁.₀₇N₀.₄₆ and 4H-SiC(0001), with two interfaces", "formula": "Al24C120H24N26O57Si144", "method": "Quenched from the melt with the learned potential PET-MAD, and partly relaxed in r²SCAN with the channel's inner planes held. The barriers use this stack's line-up, HSE06 edges for the channel, and dielectric-dependent PBE0 edges for the vibrating glass. The channel is two mirrored halves, whose backs are capped with hydrogen and face each other across a gap.", "check_against_measurements": {"summary": "Barriers for holes were compared with 18 photoemission values from three groups, mostly of simple oxides on GaN. A change of insulator within one group's values was 0.63 eV off, against 1.03 eV for predicting no change, but among the metal oxides alone it was hardly better than predicting no change. Barriers for electrons failed the same check (1.6 eV off, no better than no change), and oxynitrides, the interface's own dipole and the other properties are unchecked.", "properties": {"barrier for holes": {"bar": "missed, with an error in a change of 0.63 eV, where 0.5 was allowed and predicting no change gives 1.03", "least_change_taken_as_resolved": "0.65 eV"}}, "failed": {"barrier for electrons": "an error in a change of 1.63 eV, against a bar of 0.50 and 1.60 for predicting no change"}}, "known_limit": "Against 12 measured cases on GaN and SiC, ten of this method's conduction edges were within about 0.8 eV, as often high as low. MgO's was about 3 eV too low, and that of an oxide of Al and Ti 1.5 eV too high. So a change in the barrier for electrons between insulators was no better than predicting none.", "caveats": ["By our own rule, a cell is partly crystallised if its cations' strongest Bragg peak is over half a perfect crystal's. Glassy ones have 0.15 to 0.4 of it, and some lie between.", "The hybrid's gaps of these glasses can miss those of real films by about 2 eV either way. Silica's is 9.9 eV against a measured 8.9 (Afanas'ev and Stesmans, 2000), and MgO's barriers on GaN are 2.3 eV for holes and 0.1 for electrons, against a measured 1.2 and 2.8 (Supardan and colleagues, 2019)."], "against_photoemission": "This very pair wasn't compared. In the check's Al₂O₃ on 4H-SiC, the insulator's conduction edge over the channel's valence edge is 0.82 eV below one group's measured value, and the barrier for holes is 0.71 eV above one group's measured value. In the check's Al₂Hf₂O₇ on 4H-SiC, the insulator's conduction edge over the channel's valence edge is 0.24 eV below one group's measured value, and the barrier for holes is 1.01 eV above one group's measured value. In the check's SiO₂ on 4H-SiC, the insulator's conduction edge over the channel's valence edge is 0.13 eV above one group's measured value, and the barrier for holes is 0.88 eV above one group's measured value. Nitrogen moves the valence edge, and this design may miss by another amount.", "quench_ps": 13.8, "partly_crystallised": false, "strongest_bragg_peak_of_the_cations": 0.181, "barriers_ev": {"electrons": 2.139, "holes": 1.141}, "r2scan_gap_at_one_k_point_ev": 1.537, "largest_force_left_ev_angstrom": 0.057, "structure_from_learned_potential": {"lattice_angstrom": [[9.228, 5.328, 0.0], [-9.228, 5.328, 0.0], [0.0, 0.0, 46.87]], "sites_fractional": [["Si", 0.9961, 0.5071, 0.5851], ["Si", 0.1682, 0.8386, 0.5841], ["Si", 0.004, 0.0094, 0.5872], ["Si", 0.1632, 0.3403, 0.5842], ["Si", 0.3315, 0.6701, 0.5839], ["Si", 0.3295, 0.175, 0.5845], ["Si", 0.5003, 0.5045, 0.5816], ["Si", 0.6665, 0.8384, 0.5846], ["Si", 0.4968, 0.9997, 0.5824], ["Si", 0.6667, 0.3316, 0.583], ["Si", 0.8301, 0.6709, 0.5856], ["Si", 0.8289, 0.1659, 0.5858], ["C", 0.1639, 0.67, 0.5707], ["C", 0.3328, 0.0075, 0.5715], ["C", 0.1657, 0.1727, 0.571], ["C", 0.3331, 0.5046, 0.5707], ["C", 0.4989, 0.8354, 0.5703], ["C", 0.4996, 0.3352, 0.5708], ["C", 0.6669, 0.6723, 0.5706], ["C", 0.8354, 0.0036, 0.5721], ["C", 0.6644, 0.1655, 0.5706], ["C", 0.8305, 0.5037, 0.5717], ["C", 0.0, 0.8381, 0.5731], ["C", 0.9935, 0.3375, 0.572], ["Si", 0.1657, 0.6668, 0.5307], ["Si", 0.3331, 0.0014, 0.5307], ["Si", 0.1662, 0.1674, 0.531], ["Si", 0.3331, 0.5009, 0.5306], ["Si", 0.5, 0.8334, 0.5304], ["Si", 0.4995, 0.3331, 0.5304], ["Si", 0.6672, 0.6682, 0.5306], ["Si", 0.8343, 0.0009, 0.5315], ["Si", 0.6666, 0.1661, 0.5305], ["Si", 0.8334, 0.5009, 0.531], ["Si", 0.9998, 0.8343, 0.5317], ["Si", 0.9984, 0.3338, 0.5314], ["C", 0.1667, 0.5, 0.5176], ["C", 0.3333, 0.8333, 0.5176], ["C", 0.1667, 1.0, 0.5176], ["C", 0.3333, 0.3333, 0.5176], ["C", 0.5, 0.6667, 0.5176], ["C", 0.5, 0.1667, 0.5176], ["C", 0.6667, 0.5, 0.5176], ["C", 0.8333, 0.8333, 0.5176], ["C", 0.6667, 1.0, 0.5176], ["C", 0.8333, 0.3333, 0.5176], ["C", 0.0, 0.6667, 0.5176], ["C", 0.0, 0.1667, 0.5176], ["Si", 0.1667, 0.5, 0.4772], ["Si", 0.3333, 0.8333, 0.4772], ["Si", 0.1667, 1.0, 0.4772], ["Si", 0.3333, 0.3333, 0.4772], ["Si", 0.5, 0.6667, 0.4772], ["Si", 0.5, 0.1667, 0.4772], ["Si", 0.6667, 0.5, 0.4772], ["Si", 0.8333, 0.8333, 0.4772], ["Si", 0.6667, 1.0, 0.4772], ["Si", 0.8333, 0.3333, 0.4772], ["Si", 0.0, 0.6667, 0.4772], ["Si", 0.0, 0.1667, 0.4772], ["C", 0.1667, 0.6667, 0.4638], ["C", 0.3333, 0.0, 0.4638], ["C", 0.1667, 0.1667, 0.4638], ["C", 0.3333, 0.5, 0.4638], ["C", 0.5, 0.8333, 0.4638], ["C", 0.5, 0.3333, 0.4638], ["C", 0.6667, 0.6667, 0.4638], ["C", 0.8333, 0.0, 0.4638], ["C", 0.6667, 0.1667, 0.4638], ["C", 0.8333, 0.5, 0.4638], ["C", 0.0, 0.8333, 0.4638], ["C", 0.0, 0.3333, 0.4638], ["Si", 0.1667, 0.6667, 0.4235], ["Si", 0.3333, 0.0, 0.4235], ["Si", 0.1667, 0.1667, 0.4235], ["Si", 0.3333, 0.5, 0.4235], ["Si", 0.5, 0.8333, 0.4235], ["Si", 0.5, 0.3333, 0.4235], ["Si", 0.6667, 0.6667, 0.4235], ["Si", 0.8333, 0.0, 0.4235], ["Si", 0.6667, 0.1667, 0.4235], ["Si", 0.8333, 0.5, 0.4235], ["Si", 0.0, 0.8333, 0.4235], ["Si", 0.0, 0.3333, 0.4235], ["C", 1.0, 0.5, 0.4102], ["C", 0.1667, 0.8333, 0.4102], ["C", 0.0, 0.0, 0.4102], ["C", 0.1667, 0.3333, 0.4102], ["C", 0.3333, 0.6667, 0.4102], ["C", 0.3333, 0.1667, 0.4102], ["C", 0.5, 0.5, 0.4102], ["C", 0.6667, 0.8333, 0.4102], ["C", 0.5, 1.0, 0.4102], ["C", 0.6667, 0.3333, 0.4102], ["C", 0.8333, 0.6667, 0.4102], ["C", 0.8333, 0.1667, 0.4102], ["Si", 1.0, 0.5, 0.3698], ["Si", 0.1667, 0.8333, 0.3698], ["Si", 0.0, 0.0, 0.3698], ["Si", 0.1667, 0.3333, 0.3698], ["Si", 0.3333, 0.6667, 0.3698], ["Si", 0.3333, 0.1667, 0.3698], ["Si", 0.5, 0.5, 0.3698], ["Si", 0.6667, 0.8333, 0.3698], ["Si", 0.5, 1.0, 0.3698], ["Si", 0.6667, 0.3333, 0.3698], ["Si", 0.8333, 0.6667, 0.3698], ["Si", 0.8333, 0.1667, 0.3698], ["C", 0.1667, 0.6667, 0.3563], ["C", 0.3333, 0.0, 0.3563], ["C", 0.1667, 0.1667, 0.3563], ["C", 0.3333, 0.5, 0.3563], ["C", 0.5, 0.8333, 0.3563], ["C", 0.5, 0.3333, 0.3563], ["C", 0.6667, 0.6667, 0.3563], ["C", 0.8333, 0.0, 0.3563], ["C", 0.6667, 0.1667, 0.3563], ["C", 0.8333, 0.5, 0.3563], ["C", 0.0, 0.8333, 0.3563], ["C", 0.0, 0.3333, 0.3563], ["H", 0.1667, 0.6667, 0.3335], ["H", 0.3333, 0.0, 0.3335], ["H", 0.1667, 0.1667, 0.3335], ["H", 0.3333, 0.5, 0.3335], ["H", 0.5, 0.8333, 0.3335], ["H", 0.5, 0.3333, 0.3335], ["H", 0.6667, 0.6667, 0.3335], ["H", 0.8333, 0.0, 0.3335], ["H", 0.6667, 0.1667, 0.3335], ["H", 0.8333, 0.5, 0.3335], ["H", 0.0, 0.8333, 0.3335], ["H", 0.0, 0.3333, 0.3335], ["Si", 0.0007, 0.5108, 0.9983], ["Si", 0.17, 0.8369, 0.9982], ["Si", 0.0042, 0.0015, 0.997], ["Si", 0.1705, 0.3396, 0.0023], ["Si", 0.3292, 0.6659, 0.0012], ["Si", 0.3421, 0.1761, 0.9976], ["Si", 0.5008, 0.5053, 0.9993], ["Si", 0.6708, 0.8358, 0.9988], ["Si", 0.5007, 0.0025, 0.0064], ["Si", 0.6725, 0.3389, 0.0024], ["Si", 0.8265, 0.6625, 0.9989], ["Si", 0.843, 0.1725, 0.9991], ["C", 0.1676, 0.6716, 0.0135], ["C", 0.3344, 0.005, 0.0131], ["C", 0.1699, 0.1698, 0.0122], ["C", 0.3347, 0.5029, 0.0146], ["C", 0.5006, 0.8343, 0.0124], ["C", 0.5034, 0.3392, 0.0131], ["C", 0.6658, 0.67, 0.0139], ["C", 0.8377, 0.0038, 0.0121], ["C", 0.6715, 0.1672, 0.013], ["C", 0.8364, 0.5038, 0.0147], ["C", 0.0001, 0.8342, 0.0112], ["C", 0.0029, 0.3409, 0.0129], ["Si", 0.1657, 0.6671, 0.0536], ["Si", 0.3327, 0.0007, 0.0541], ["Si", 0.1672, 0.1668, 0.0532], ["Si", 0.3334, 0.5, 0.0544], ["Si", 0.5001, 0.8328, 0.0542], ["Si", 0.5002, 0.335, 0.0535], ["Si", 0.6669, 0.667, 0.0536], ["Si", 0.8349, 0.0004, 0.053], ["Si", 0.6682, 0.1668, 0.0544], ["Si", 0.8344, 0.5016, 0.0541], ["Si", 0.9995, 0.8334, 0.0525], ["Si", 0.0005, 0.335, 0.0536], ["C", 0.1667, 0.5, 0.067], ["C", 0.3333, 0.8333, 0.067], ["C", 0.1667, 1.0, 0.067], ["C", 0.3333, 0.3333, 0.067], ["C", 0.5, 0.6667, 0.067], ["C", 0.5, 0.1667, 0.067], ["C", 0.6667, 0.5, 0.067], ["C", 0.8333, 0.8333, 0.067], ["C", 0.6667, 1.0, 0.067], ["C", 0.8333, 0.3333, 0.067], ["C", 0.0, 0.6667, 0.067], ["C", 0.0, 0.1667, 0.067], ["Si", 0.1667, 0.5, 0.1074], ["Si", 0.3333, 0.8333, 0.1074], ["Si", 0.1667, 1.0, 0.1074], ["Si", 0.3333, 0.3333, 0.1074], ["Si", 0.5, 0.6667, 0.1074], ["Si", 0.5, 0.1667, 0.1074], ["Si", 0.6667, 0.5, 0.1074], ["Si", 0.8333, 0.8333, 0.1074], ["Si", 0.6667, 1.0, 0.1074], ["Si", 0.8333, 0.3333, 0.1074], ["Si", 0.0, 0.6667, 0.1074], ["Si", 0.0, 0.1667, 0.1074], ["C", 0.1667, 0.6667, 0.1209], ["C", 0.3333, 0.0, 0.1209], ["C", 0.1667, 0.1667, 0.1209], ["C", 0.3333, 0.5, 0.1209], ["C", 0.5, 0.8333, 0.1209], ["C", 0.5, 0.3333, 0.1209], ["C", 0.6667, 0.6667, 0.1209], ["C", 0.8333, 0.0, 0.1209], ["C", 0.6667, 0.1667, 0.1209], ["C", 0.8333, 0.5, 0.1209], ["C", 0.0, 0.8333, 0.1209], ["C", 0.0, 0.3333, 0.1209], ["Si", 0.1667, 0.6667, 0.1612], ["Si", 0.3333, 0.0, 0.1612], ["Si", 0.1667, 0.1667, 0.1612], ["Si", 0.3333, 0.5, 0.1612], ["Si", 0.5, 0.8333, 0.1612], ["Si", 0.5, 0.3333, 0.1612], ["Si", 0.6667, 0.6667, 0.1612], ["Si", 0.8333, 0.0, 0.1612], ["Si", 0.6667, 0.1667, 0.1612], ["Si", 0.8333, 0.5, 0.1612], ["Si", 0.0, 0.8333, 0.1612], ["Si", 0.0, 0.3333, 0.1612], ["C", 1.0, 0.5, 0.1745], ["C", 0.1667, 0.8333, 0.1745], ["C", 0.0, 0.0, 0.1745], ["C", 0.1667, 0.3333, 0.1745], ["C", 0.3333, 0.6667, 0.1745], ["C", 0.3333, 0.1667, 0.1745], ["C", 0.5, 0.5, 0.1745], ["C", 0.6667, 0.8333, 0.1745], ["C", 0.5, 1.0, 0.1745], ["C", 0.6667, 0.3333, 0.1745], ["C", 0.8333, 0.6667, 0.1745], ["C", 0.8333, 0.1667, 0.1745], ["Si", 1.0, 0.5, 0.2149], ["Si", 0.1667, 0.8333, 0.2149], ["Si", 0.0, 0.0, 0.2149], ["Si", 0.1667, 0.3333, 0.2149], ["Si", 0.3333, 0.6667, 0.2149], ["Si", 0.3333, 0.1667, 0.2149], ["Si", 0.5, 0.5, 0.2149], ["Si", 0.6667, 0.8333, 0.2149], ["Si", 0.5, 1.0, 0.2149], ["Si", 0.6667, 0.3333, 0.2149], ["Si", 0.8333, 0.6667, 0.2149], ["Si", 0.8333, 0.1667, 0.2149], ["C", 0.1667, 0.6667, 0.2283], ["C", 0.3333, 0.0, 0.2283], ["C", 0.1667, 0.1667, 0.2283], ["C", 0.3333, 0.5, 0.2283], ["C", 0.5, 0.8333, 0.2283], ["C", 0.5, 0.3333, 0.2283], ["C", 0.6667, 0.6667, 0.2283], ["C", 0.8333, 0.0, 0.2283], ["C", 0.6667, 0.1667, 0.2283], ["C", 0.8333, 0.5, 0.2283], ["C", 0.0, 0.8333, 0.2283], ["C", 0.0, 0.3333, 0.2283], ["H", 0.1667, 0.6667, 0.2512], ["H", 0.3333, 0.0, 0.2512], ["H", 0.1667, 0.1667, 0.2512], ["H", 0.3333, 0.5, 0.2512], ["H", 0.5, 0.8333, 0.2512], ["H", 0.5, 0.3333, 0.2512], ["H", 0.6667, 0.6667, 0.2512], ["H", 0.8333, 0.0, 0.2512], ["H", 0.6667, 0.1667, 0.2512], ["H", 0.8333, 0.5, 0.2512], ["H", 0.0, 0.8333, 0.2512], ["H", 0.0, 0.3333, 0.2512], ["N", 0.3165, 0.6761, 0.6204], ["O", 0.5972, 0.8803, 0.7822], ["O", 0.1696, 0.5409, 0.6719], ["O", 0.3111, 0.6391, 0.9667], ["Al", 0.17, 0.6468, 0.8441], ["O", 0.5893, 0.6287, 0.6637], ["O", 0.6489, 0.6855, 0.9111], ["O", 0.6814, 0.084, 0.8834], ["N", 0.1621, 0.4026, 0.7232], ["N", 0.5641, 0.9972, 0.8323], ["O", 0.8493, 0.4252, 0.8628], ["Si", 0.2923, 0.0859, 0.7276], ["Al", 0.1929, 0.857, 0.89], ["O", 0.9074, 0.8988, 0.9043], ["Al", 0.6552, 0.9934, 0.6381], ["N", 0.1625, 0.2662, 0.6751], ["Al", 0.6205, 0.9169, 0.8604], ["Si", 0.5202, 0.5747, 0.7325], ["N", 0.1802, 0.6829, 0.7196], ["Al", 0.6542, 0.6701, 0.9476], ["O", 0.5541, 0.3149, 0.7885], ["Al", 0.6003, 0.5011, 0.6854], ["O", 0.3086, 0.2826, 0.7975], ["O", 0.571, 0.6144, 0.8173], ["Al", 0.5552, 0.2578, 0.942], ["O", 0.5754, 0.5834, 0.7656], ["O", 0.8174, 0.8009, 0.7983], ["O", 0.8045, 0.5972, 0.6781], ["N", 0.4799, 0.5134, 0.9627], ["O", 0.9691, 0.9929, 0.752], ["O", 0.6781, 0.6406, 0.7158], ["O", 0.5239, 0.5066, 0.6173], ["O", 0.0329, 0.0383, 0.6213], ["O", 0.0826, 0.0404, 0.8059], ["N", 0.018, 0.0332, 0.9605], ["N", 0.2414, 0.7457, 0.9141], ["O", 0.2134, 0.1926, 0.7285], ["Al", 0.5053, 0.9929, 0.9001], ["Si", 0.1501, 0.6745, 0.7918], ["Si", 0.042, 0.0111, 0.9231], ["O", 0.4895, 0.8205, 0.8904], ["Si", 0.8457, 0.7138, 0.7041], ["N", 0.0393, 0.5181, 0.8138], ["O", 0.4192, 0.6488, 0.7335], ["Al", 0.7511, 0.705, 0.834], ["N", 0.7305, 0.8379, 0.857], ["O", 0.0782, 0.7194, 0.8644], ["O", 0.4834, 0.9699, 0.6188], ["N", 0.1604, 0.3521, 0.6197], ["Si", 0.6579, 0.677, 0.633], ["Si", 0.8312, 0.5218, 0.9435], ["O", 0.1737, 0.3504, 0.964], ["O", 0.6912, 0.3321, 0.9687], ["O", 0.9273, 0.6768, 0.7279], ["O", 0.8811, 0.1926, 0.9641], ["Si", 0.0223, 0.1919, 0.9509], ["Si", 0.4759, 0.0195, 0.6938], ["Al", 0.5139, 0.3401, 0.6323], ["Al", 0.0265, 0.3204, 0.6901], ["Al", 0.6026, 0.9617, 0.7475], ["Al", 0.9928, 0.8953, 0.7828], ["Si", 0.3891, 0.1868, 0.7907], ["N", 0.6104, 0.0717, 0.6689], ["O", 0.0514, 0.1743, 0.9178], ["N", 0.4738, 0.065, 0.9311], ["Al", 0.6332, 0.7449, 0.789], ["N", 0.192, 0.8487, 0.962], ["N", 0.8106, 0.6664, 0.6224], ["O", 0.0976, 0.2891, 0.8321], ["O", 0.9375, 0.1494, 0.7157], ["Al", 0.1561, 0.2025, 0.6389], ["O", 0.3589, 0.0728, 0.8162], ["O", 0.7653, 0.5469, 0.8157], ["N", 0.9559, 0.64, 0.9186], ["O", 0.1985, 0.8519, 0.6192], ["N", 0.362, 0.1758, 0.9619], ["Al", 0.0649, 0.2199, 0.7459], ["Al", 0.8449, 0.4448, 0.8244], ["Al", 0.1632, 0.5072, 0.6352], ["O", 0.8865, 0.3427, 0.6746], ["O", 0.3641, 0.9712, 0.8714], ["Si", 0.2627, 0.3306, 0.705], ["O", 0.2132, 0.6013, 0.7692], ["Si", 0.2422, 0.5793, 0.7363], ["N", 0.9941, 0.5371, 0.9621], ["O", 0.1564, 0.9219, 0.7242], ["N", 0.4013, 0.1196, 0.7], ["O", 0.2628, 0.7669, 0.8165], ["Si", 0.4552, 0.0635, 0.8421], ["O", 0.4777, 0.9297, 0.7207], ["O", 0.8996, 0.8824, 0.6982], ["O", 0.6664, 0.8248, 0.9646], ["O", 0.6536, 0.315, 0.6181], ["O", 0.564, 0.2278, 0.8534], ["N", 0.1837, 0.99, 0.9146], ["Si", 0.7665, 0.7764, 0.8873], ["Si", 0.8722, 0.9756, 0.7231], ["Si", 0.1835, 0.692, 0.6836], ["N", 0.4424, 0.4317, 0.7098], ["Si", 0.1361, 0.2101, 0.8058], ["O", 0.3285, 0.5424, 0.9174], ["Al", 0.9196, 0.6211, 0.6465], ["O", 0.7061, 0.8982, 0.7302], ["N", 0.0462, 0.2637, 0.7817], ["Al", 0.7275, 0.2273, 0.8583], ["Si", 0.0959, 0.7645, 0.7382], ["O", 0.0666, 0.7199, 0.6683], ["N", 0.816, 0.2521, 0.8196], ["O", 0.5944, 0.3543, 0.6656], ["O", 0.263, 0.5995, 0.8671], ["Al", 0.6694, 0.076, 0.7996], ["Al", 0.5961, 0.486, 0.7975], ["Si", 0.3319, 0.5134, 0.9508], ["Si", 0.1068, 0.6902, 0.9398], ["N", 0.6585, 0.8295, 0.6216], ["Al", 0.908, 0.5888, 0.8822], ["O", 0.6952, 0.4087, 0.9219], ["O", 0.3364, 0.8347, 0.6683], ["Si", 0.3283, 0.6707, 0.8975], ["O", 0.3362, 0.2068, 0.621], ["N", 0.082, 0.7696, 0.7742], ["O", 0.9994, 0.5258, 0.6215], ["O", 0.6711, 0.1267, 0.7646], ["N", 0.7889, 0.6315, 0.9638], ["O", 0.3404, 0.1001, 0.7609], ["Al", 0.7091, 0.2661, 0.6632], ["O", 0.7946, 0.1433, 0.62], ["Si", 0.9993, 0.3329, 0.8105], ["Si", 0.3289, 0.8307, 0.6326], ["Si", 0.3011, 0.0154, 0.9429], ["O", 0.8035, 0.6619, 0.8687]]}, "structure_after_r2scan": {"lattice_angstrom": [[9.228, 5.328, 0.0], [-9.228, 5.328, 0.0], [0.0, 0.0, 46.87]], "sites_fractional": [["Si", 0.9954, 0.5028, 0.5853], ["Si", 0.1684, 0.8359, 0.5847], ["Si", 0.0034, 0.0057, 0.5869], ["Si", 0.1632, 0.336, 0.5847], ["Si", 0.3313, 0.6674, 0.5844], ["Si", 0.3299, 0.1718, 0.5845], ["Si", 0.5001, 0.5005, 0.5821], ["Si", 0.6664, 0.8341, 0.5851], ["Si", 0.4971, 0.9974, 0.583], ["Si", 0.6661, 0.3298, 0.5826], ["Si", 0.8308, 0.6677, 0.5859], ["Si", 0.8279, 0.1618, 0.5859], ["C", 0.1637, 0.6672, 0.571], ["C", 0.333, 0.0044, 0.5718], ["C", 0.1657, 0.1697, 0.571], ["C", 0.3332, 0.5019, 0.5711], ["C", 0.4992, 0.8332, 0.5707], ["C", 0.4987, 0.3328, 0.5704], ["C", 0.6666, 0.6686, 0.5708], ["C", 0.8346, 1.0, 0.572], ["C", 0.6641, 0.163, 0.5706], ["C", 0.8313, 0.5015, 0.5715], ["C", 0.0003, 0.8352, 0.5732], ["C", 0.9938, 0.334, 0.5722], ["Si", 0.1656, 0.6663, 0.531], ["Si", 0.3332, 0.0011, 0.531], ["Si", 0.1663, 0.167, 0.5311], ["Si", 0.3333, 0.5005, 0.5309], ["Si", 0.5001, 0.833, 0.5308], ["Si", 0.4992, 0.3327, 0.5304], ["Si", 0.6671, 0.6676, 0.5308], ["Si", 0.834, 0.0001, 0.5316], ["Si", 0.6664, 0.1654, 0.5306], ["Si", 0.8337, 0.5007, 0.5311], ["Si", 0.9999, 0.8336, 0.5318], ["Si", 0.9983, 0.3332, 0.5316], ["C", 0.1667, 0.5, 0.5176], ["C", 0.3333, 0.8333, 0.5176], ["C", 0.1667, 1.0, 0.5176], ["C", 0.3333, 0.3333, 0.5176], ["C", 0.5, 0.6667, 0.5176], ["C", 0.5, 0.1667, 0.5176], ["C", 0.6667, 0.5, 0.5176], ["C", 0.8333, 0.8333, 0.5176], ["C", 0.6667, 1.0, 0.5176], ["C", 0.8333, 0.3333, 0.5176], ["C", 0.0, 0.6667, 0.5176], ["C", 0.0, 0.1667, 0.5176], ["Si", 0.1667, 0.5, 0.4772], ["Si", 0.3333, 0.8333, 0.4772], ["Si", 0.1667, 1.0, 0.4772], ["Si", 0.3333, 0.3333, 0.4772], ["Si", 0.5, 0.6667, 0.4772], ["Si", 0.5, 0.1667, 0.4772], ["Si", 0.6667, 0.5, 0.4772], ["Si", 0.8333, 0.8333, 0.4772], ["Si", 0.6667, 1.0, 0.4772], ["Si", 0.8333, 0.3333, 0.4772], ["Si", 0.0, 0.6667, 0.4772], ["Si", 0.0, 0.1667, 0.4772], ["C", 0.1667, 0.6667, 0.4638], ["C", 0.3333, 0.0, 0.4638], ["C", 0.1667, 0.1667, 0.4638], ["C", 0.3333, 0.5, 0.4638], ["C", 0.5, 0.8333, 0.4638], ["C", 0.5, 0.3333, 0.4638], ["C", 0.6667, 0.6667, 0.4638], ["C", 0.8333, 0.0, 0.4638], ["C", 0.6667, 0.1667, 0.4638], ["C", 0.8333, 0.5, 0.4638], ["C", 0.0, 0.8333, 0.4638], ["C", 0.0, 0.3333, 0.4638], ["Si", 0.1667, 0.6667, 0.4235], ["Si", 0.3333, 0.0, 0.4235], ["Si", 0.1667, 0.1667, 0.4235], ["Si", 0.3333, 0.5, 0.4235], ["Si", 0.5, 0.8333, 0.4235], ["Si", 0.5, 0.3333, 0.4235], ["Si", 0.6667, 0.6667, 0.4235], ["Si", 0.8333, 0.0, 0.4235], ["Si", 0.6667, 0.1667, 0.4235], ["Si", 0.8333, 0.5, 0.4235], ["Si", 0.0, 0.8333, 0.4235], ["Si", 0.0, 0.3333, 0.4235], ["C", 1.0, 0.5, 0.4102], ["C", 0.1667, 0.8333, 0.4102], ["C", 0.0, 0.0, 0.4102], ["C", 0.1667, 0.3333, 0.4102], ["C", 0.3333, 0.6667, 0.4102], ["C", 0.3333, 0.1667, 0.4102], ["C", 0.5, 0.5, 0.4102], ["C", 0.6667, 0.8333, 0.4102], ["C", 0.5, 1.0, 0.4102], ["C", 0.6667, 0.3333, 0.4102], ["C", 0.8333, 0.6667, 0.4102], ["C", 0.8333, 0.1667, 0.4102], ["Si", 1.0, 0.5, 0.3698], ["Si", 0.1667, 0.8333, 0.3698], ["Si", 0.0, 0.0, 0.3698], ["Si", 0.1667, 0.3333, 0.3698], ["Si", 0.3333, 0.6667, 0.3698], ["Si", 0.3333, 0.1667, 0.3698], ["Si", 0.5, 0.5, 0.3698], ["Si", 0.6667, 0.8333, 0.3698], ["Si", 0.5, 1.0, 0.3698], ["Si", 0.6667, 0.3333, 0.3698], ["Si", 0.8333, 0.6667, 0.3698], ["Si", 0.8333, 0.1667, 0.3698], ["C", 0.1667, 0.6667, 0.3563], ["C", 0.3333, 0.0, 0.3563], ["C", 0.1667, 0.1667, 0.3563], ["C", 0.3333, 0.5, 0.3563], ["C", 0.5, 0.8333, 0.3563], ["C", 0.5, 0.3333, 0.3563], ["C", 0.6667, 0.6667, 0.3563], ["C", 0.8333, 0.0, 0.3563], ["C", 0.6667, 0.1667, 0.3563], ["C", 0.8333, 0.5, 0.3563], ["C", 0.0, 0.8333, 0.3563], ["C", 0.0, 0.3333, 0.3563], ["H", 0.1667, 0.6667, 0.3335], ["H", 0.3333, 0.0, 0.3335], ["H", 0.1667, 0.1667, 0.3335], ["H", 0.3333, 0.5, 0.3335], ["H", 0.5, 0.8333, 0.3335], ["H", 0.5, 0.3333, 0.3335], ["H", 0.6667, 0.6667, 0.3335], ["H", 0.8333, 0.0, 0.3335], ["H", 0.6667, 0.1667, 0.3335], ["H", 0.8333, 0.5, 0.3335], ["H", 0.0, 0.8333, 0.3335], ["H", 0.0, 0.3333, 0.3335], ["Si", 0.0, 0.5055, 0.9989], ["Si", 0.1695, 0.8316, 0.9986], ["Si", 0.0034, 0.9963, 0.9973], ["Si", 0.1688, 0.3338, 0.0026], ["Si", 0.328, 0.6608, 0.0012], ["Si", 0.342, 0.1707, 0.9976], ["Si", 0.5001, 0.5006, 0.9997], ["Si", 0.6701, 0.8314, 0.9988], ["Si", 0.4996, 0.9987, 0.0055], ["Si", 0.672, 0.335, 0.0025], ["Si", 0.8258, 0.6577, 0.999], ["Si", 0.8425, 0.168, 0.9991], ["C", 0.1673, 0.6671, 0.0139], ["C", 0.3337, 0.0007, 0.0134], ["C", 0.1696, 0.1655, 0.0122], ["C", 0.3334, 0.4981, 0.0148], ["C", 0.4997, 0.8306, 0.0121], ["C", 0.5031, 0.335, 0.0133], ["C", 0.6656, 0.6664, 0.0141], ["C", 0.8368, 0.9996, 0.0122], ["C", 0.6708, 0.1632, 0.0131], ["C", 0.8356, 0.4996, 0.015], ["C", 0.9997, 0.8296, 0.0114], ["C", 0.0022, 0.3366, 0.0131], ["Si", 0.1657, 0.6663, 0.0536], ["Si", 0.3327, 1.0, 0.0539], ["Si", 0.1673, 0.1661, 0.0531], ["Si", 0.333, 0.4992, 0.0543], ["Si", 0.4998, 0.8325, 0.0539], ["Si", 0.5001, 0.3343, 0.0534], ["Si", 0.6669, 0.6665, 0.0535], ["Si", 0.8345, 0.9995, 0.0529], ["Si", 0.6678, 0.1658, 0.0542], ["Si", 0.8341, 0.5009, 0.0541], ["Si", 0.9993, 0.8324, 0.0525], ["Si", 0.0003, 0.3342, 0.0536], ["C", 0.1667, 0.5, 0.067], ["C", 0.3333, 0.8333, 0.067], ["C", 0.1667, 1.0, 0.067], ["C", 0.3333, 0.3333, 0.067], ["C", 0.5, 0.6667, 0.067], ["C", 0.5, 0.1667, 0.067], ["C", 0.6667, 0.5, 0.067], ["C", 0.8333, 0.8333, 0.067], ["C", 0.6667, 1.0, 0.067], ["C", 0.8333, 0.3333, 0.067], ["C", 0.0, 0.6667, 0.067], ["C", 0.0, 0.1667, 0.067], ["Si", 0.1667, 0.5, 0.1074], ["Si", 0.3333, 0.8333, 0.1074], ["Si", 0.1667, 1.0, 0.1074], ["Si", 0.3333, 0.3333, 0.1074], ["Si", 0.5, 0.6667, 0.1074], ["Si", 0.5, 0.1667, 0.1074], ["Si", 0.6667, 0.5, 0.1074], ["Si", 0.8333, 0.8333, 0.1074], ["Si", 0.6667, 1.0, 0.1074], ["Si", 0.8333, 0.3333, 0.1074], ["Si", 0.0, 0.6667, 0.1074], ["Si", 0.0, 0.1667, 0.1074], ["C", 0.1667, 0.6667, 0.1209], ["C", 0.3333, 0.0, 0.1209], ["C", 0.1667, 0.1667, 0.1209], ["C", 0.3333, 0.5, 0.1209], ["C", 0.5, 0.8333, 0.1209], ["C", 0.5, 0.3333, 0.1209], ["C", 0.6667, 0.6667, 0.1209], ["C", 0.8333, 0.0, 0.1209], ["C", 0.6667, 0.1667, 0.1209], ["C", 0.8333, 0.5, 0.1209], ["C", 0.0, 0.8333, 0.1209], ["C", 0.0, 0.3333, 0.1209], ["Si", 0.1667, 0.6667, 0.1612], ["Si", 0.3333, 0.0, 0.1612], ["Si", 0.1667, 0.1667, 0.1612], ["Si", 0.3333, 0.5, 0.1612], ["Si", 0.5, 0.8333, 0.1612], ["Si", 0.5, 0.3333, 0.1612], ["Si", 0.6667, 0.6667, 0.1612], ["Si", 0.8333, 0.0, 0.1612], ["Si", 0.6667, 0.1667, 0.1612], ["Si", 0.8333, 0.5, 0.1612], ["Si", 0.0, 0.8333, 0.1612], ["Si", 0.0, 0.3333, 0.1612], ["C", 1.0, 0.5, 0.1745], ["C", 0.1667, 0.8333, 0.1745], ["C", 0.0, 0.0, 0.1745], ["C", 0.1667, 0.3333, 0.1745], ["C", 0.3333, 0.6667, 0.1745], ["C", 0.3333, 0.1667, 0.1745], ["C", 0.5, 0.5, 0.1745], ["C", 0.6667, 0.8333, 0.1745], ["C", 0.5, 1.0, 0.1745], ["C", 0.6667, 0.3333, 0.1745], ["C", 0.8333, 0.6667, 0.1745], ["C", 0.8333, 0.1667, 0.1745], ["Si", 1.0, 0.5, 0.2149], ["Si", 0.1667, 0.8333, 0.2149], ["Si", 0.0, 0.0, 0.2149], ["Si", 0.1667, 0.3333, 0.2149], ["Si", 0.3333, 0.6667, 0.2149], ["Si", 0.3333, 0.1667, 0.2149], ["Si", 0.5, 0.5, 0.2149], ["Si", 0.6667, 0.8333, 0.2149], ["Si", 0.5, 1.0, 0.2149], ["Si", 0.6667, 0.3333, 0.2149], ["Si", 0.8333, 0.6667, 0.2149], ["Si", 0.8333, 0.1667, 0.2149], ["C", 0.1667, 0.6667, 0.2283], ["C", 0.3333, 0.0, 0.2283], ["C", 0.1667, 0.1667, 0.2283], ["C", 0.3333, 0.5, 0.2283], ["C", 0.5, 0.8333, 0.2283], ["C", 0.5, 0.3333, 0.2283], ["C", 0.6667, 0.6667, 0.2283], ["C", 0.8333, 0.0, 0.2283], ["C", 0.6667, 0.1667, 0.2283], ["C", 0.8333, 0.5, 0.2283], ["C", 0.0, 0.8333, 0.2283], ["C", 0.0, 0.3333, 0.2283], ["H", 0.1667, 0.6667, 0.2512], ["H", 0.3333, 0.0, 0.2512], ["H", 0.1667, 0.1667, 0.2512], ["H", 0.3333, 0.5, 0.2512], ["H", 0.5, 0.8333, 0.2512], ["H", 0.5, 0.3333, 0.2512], ["H", 0.6667, 0.6667, 0.2512], ["H", 0.8333, 0.0, 0.2512], ["H", 0.6667, 0.1667, 0.2512], ["H", 0.8333, 0.5, 0.2512], ["H", 0.0, 0.8333, 0.2512], ["H", 0.0, 0.3333, 0.2512], ["N", 0.3148, 0.6711, 0.621], ["O", 0.5882, 0.8478, 0.7838], ["O", 0.1739, 0.5296, 0.672], ["O", 0.3068, 0.6278, 0.9668], ["Al", 0.1631, 0.6213, 0.8447], ["O", 0.5944, 0.6194, 0.6645], ["O", 0.6477, 0.6708, 0.9116], ["O", 0.6764, 0.0579, 0.8844], ["N", 0.155, 0.3732, 0.7244], ["N", 0.5543, 0.9671, 0.833], ["O", 0.8463, 0.4, 0.8645], ["Si", 0.2935, 0.0613, 0.729], ["Al", 0.1866, 0.8377, 0.8904], ["O", 0.9051, 0.885, 0.9046], ["Al", 0.6577, 0.9867, 0.6385], ["N", 0.1522, 0.2411, 0.676], ["Al", 0.6151, 0.8918, 0.8611], ["Si", 0.5154, 0.5461, 0.7333], ["N", 0.1786, 0.6589, 0.7205], ["Al", 0.6526, 0.6619, 0.948], ["O", 0.5462, 0.2837, 0.7904], ["Al", 0.5959, 0.4842, 0.6855], ["O", 0.2974, 0.2497, 0.7992], ["O", 0.5645, 0.5828, 0.8183], ["Al", 0.5577, 0.2451, 0.9418], ["O", 0.5693, 0.55, 0.7664], ["O", 0.8094, 0.7689, 0.7987], ["O", 0.8015, 0.5732, 0.678], ["N", 0.4789, 0.5074, 0.9634], ["O", 0.9716, 0.965, 0.7534], ["O", 0.6752, 0.6098, 0.7169], ["O", 0.5249, 0.4997, 0.6179], ["O", 0.0305, 0.0306, 0.621], ["O", 0.0714, 0.0056, 0.8086], ["N", 0.0184, 0.0245, 0.9607], ["N", 0.2409, 0.7309, 0.9149], ["O", 0.214, 0.1682, 0.7291], ["Al", 0.4995, 0.9688, 0.9013], ["Si", 0.1423, 0.6434, 0.7925], ["Si", 0.0407, 0.9986, 0.9231], ["O", 0.4842, 0.7967, 0.8909], ["Si", 0.843, 0.6854, 0.7048], ["N", 0.0332, 0.4878, 0.8149], ["O", 0.4132, 0.6185, 0.7357], ["Al", 0.7441, 0.6768, 0.8351], ["N", 0.7268, 0.8149, 0.857], ["O", 0.0737, 0.6963, 0.865], ["O", 0.4829, 0.9653, 0.6197], ["N", 0.1607, 0.3444, 0.6203], ["Si", 0.6597, 0.6699, 0.6336], ["Si", 0.8302, 0.5124, 0.944], ["O", 0.1722, 0.3404, 0.9641], ["O", 0.6928, 0.3263, 0.9688], ["O", 0.9262, 0.6499, 0.7283], ["O", 0.8826, 0.1851, 0.9642], ["Si", 0.0212, 0.181, 0.9506], ["Si", 0.471, 0.9851, 0.6948], ["Al", 0.515, 0.3298, 0.6325], ["Al", 0.0119, 0.2823, 0.6933], ["Al", 0.5981, 0.9284, 0.7491], ["Al", 0.9872, 0.8638, 0.7844], ["Si", 0.3805, 0.1571, 0.7925], ["N", 0.6104, 0.0494, 0.6709], ["O", 0.0492, 0.1623, 0.9176], ["N", 0.4749, 0.0507, 0.932], ["Al", 0.625, 0.7128, 0.7899], ["N", 0.1934, 0.8393, 0.9624], ["N", 0.8127, 0.6613, 0.6228], ["O", 0.0866, 0.2548, 0.8339], ["O", 0.931, 0.1165, 0.7179], ["Al", 0.1523, 0.192, 0.639], ["O", 0.3497, 0.0447, 0.8182], ["O", 0.7607, 0.5182, 0.8172], ["N", 0.9562, 0.6291, 0.9191], ["O", 0.1991, 0.8477, 0.6199], ["N", 0.3657, 0.1667, 0.9619], ["Al", 0.0634, 0.1898, 0.7475], ["Al", 0.8401, 0.4163, 0.8259], ["Al", 0.1638, 0.4993, 0.6356], ["O", 0.8766, 0.3179, 0.6812], ["O", 0.3602, 0.9487, 0.8728], ["Si", 0.2563, 0.3052, 0.7054], ["O", 0.2016, 0.5684, 0.7698], ["Si", 0.236, 0.551, 0.737], ["N", 0.9929, 0.5293, 0.9628], ["O", 0.1584, 0.8971, 0.7247], ["N", 0.4119, 0.0975, 0.7029], ["O", 0.2562, 0.7375, 0.8168], ["Si", 0.4508, 0.0377, 0.8432], ["O", 0.4775, 0.8942, 0.7211], ["O", 0.8964, 0.8544, 0.6997], ["O", 0.6671, 0.8182, 0.9647], ["O", 0.653, 0.3147, 0.617], ["O", 0.5614, 0.202, 0.8543], ["N", 0.1822, 0.9762, 0.9149], ["Si", 0.7656, 0.7587, 0.8876], ["Si", 0.8697, 0.9439, 0.7253], ["Si", 0.1807, 0.6738, 0.6845], ["N", 0.4362, 0.4099, 0.7093], ["Si", 0.125, 0.1754, 0.8077], ["O", 0.3217, 0.5231, 0.9179], ["Al", 0.9185, 0.6095, 0.6463], ["O", 0.7042, 0.8628, 0.7333], ["N", 0.0372, 0.2295, 0.7833], ["Al", 0.7246, 0.2025, 0.8597], ["Si", 0.0942, 0.7396, 0.7391], ["O", 0.0639, 0.7023, 0.6691], ["N", 0.8095, 0.2232, 0.8213], ["O", 0.5853, 0.3323, 0.6667], ["O", 0.2544, 0.5739, 0.8681], ["Al", 0.6627, 0.0473, 0.8009], ["Al", 0.5935, 0.4569, 0.7986], ["Si", 0.3298, 0.5028, 0.9513], ["Si", 0.1065, 0.6793, 0.9405], ["N", 0.6575, 0.8212, 0.6222], ["Al", 0.903, 0.5655, 0.8833], ["O", 0.6973, 0.3973, 0.9219], ["O", 0.3344, 0.8257, 0.6696], ["Si", 0.3224, 0.6506, 0.8979], ["O", 0.3364, 0.2007, 0.6209], ["N", 0.0758, 0.741, 0.7751], ["O", 0.9981, 0.5175, 0.6219], ["O", 0.6661, 0.0951, 0.7656], ["N", 0.786, 0.6216, 0.9641], ["O", 0.3314, 0.0697, 0.7628], ["Al", 0.6956, 0.2436, 0.673], ["O", 0.7944, 0.1344, 0.6199], ["Si", 0.9914, 0.3011, 0.8119], ["Si", 0.3282, 0.825, 0.6334], ["Si", 0.3016, 0.0048, 0.943], ["O", 0.7998, 0.6399, 0.8698]]}, "definitions": "The barrier for holes is the channel's valence edge less the insulator's, and that for electrons is the insulator's conduction edge less the channel's. By our own rule, the glass's valence edge passes over one filled level for every 20 anions, which in oxides usually puts it 0.2 to 0.7 eV under the highest, and with nitrogen can put it further. Its conduction edge passes over up to as many empty levels that are spread over fewer than ten atoms.", "run_times": ["r²SCAN and HSE06 on the channel's crystal (8 atoms): 8 s on 16 vCPUs (Intel Xeon).", "melt, quench and vibrations of the glass with PET-MAD, 6 runs (126 atoms): 1,967 to 2,327 s each on 4 vCPUs (Intel Xeon).", "r²SCAN relaxation of the glass in the DFT code, 6 runs (126 atoms): 115 to 253 s each on 16 vCPUs (AMD EPYC, Intel Xeon).", "levels of the glass in the DFT code, once with HSE06 and twice with dielectric-dependent PBE0, 6 runs (126 atoms): 173 to 290 s each on 16 vCPUs (AMD EPYC, Intel Xeon).", "melt and quench of the insulator on the channel with PET-MAD, 10 runs (299 atoms): 778 to 2,802 s each on 16 vCPUs (AMD EPYC, Intel Xeon).", "r²SCAN relaxation of the stack in the DFT code, 10 runs (395 atoms): 157 to 637 s each on 16 vCPUs (AMD EPYC, Intel Xeon)."]}